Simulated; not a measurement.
{"material": "amorphous SiO₂/largely crystalline HfO₂ with an oxide layer of 75% Ga and 25% Y", "family": "dipole layers between amorphous silica and largely crystalline hafnia", "design": {"dopant": "Ga", "codopant": "Y", "share": 25}, "added_cations_1e14_per_cm2": {"Ga": 5.44, "Y": 1.81}, "method": "Learned potentials made this structure. NEP89 quenched the two films, and PET-MAD relaxed them, and then, with every mass set to 25 u, melted the middle of the stack at 5000 K, held it at 3200 K for 4.5 ps, cooled it to 1400 K in 9 ps and then to 100 K, and relaxed it. r²SCAN at 500 eV (PAW, Γ point, dipole correction) then relaxed it for up to 12 steps, towards 0.12 eV/Å. Atoms tagged 0 stayed where the potentials put them, and those tagged 2 moved as one body. The undoped stacks' and crystalline oxides' values were calculated beforehand in the DFT code, with the same PAW files. A threshold shift is the vacuum step of a blank, which is the same stack with a layer of HfO₂, less this stack's.", "check_against_measurements": "This method missed its check: for six elements, differences between mean shifts were 0.32 V off, where 0.25 was allowed and predicting no change gives 0.44. That supports a large change's direction, and not its size. The other quantities are unchecked. No measured shift was compared for Ga. Measured with Y alone, in other stacks: −0.14 V for 0.1 nm of its oxide, and −0.22 V for 0.7 nm (Zheng et al., IEEE Transactions on Electron Devices, 2022).", "limits": "There is no silicon channel, gate metal or fixed charge, and the layer was put at the interface by hand. The potentials have no explicit long-range electrostatics. PET-MAD's energies favour large dipoles more than r²SCAN's do, so it probably exaggerates differences between layers. The slab's free faces can set its gap. The melt's height is fixed by an assumed volume for each oxide, which the added thickness mostly repeats.", "note": "This is one small glass. Its step scatters from glass to glass by 0.6 to 1.2 V, depending on the layer, so only the mean of many is a prediction. A state's shares are as the DFT code divides it among the atoms, and another division would give other shares.", "zero_of_the_shifts": "The blank only adds HfO₂ to HfO₂, which should shift nothing, yet its vacuum step lies 0.26 ± 0.05 V from that of the stack with no layer, for an unknown cause. So the zero of these shifts is unsure by about that much, and those from the blank were mostly more negative than the measured ones. This layer's mean shift is negative from the blank and positive from the stack with no layer, so the calculation doesn't show which way it moves a threshold.", "threshold_shift_of_all_cells_V": {"mean": -0.03, "standard_error": 0.063, "cells": 128, "mean_from_the_stack_with_no_layer": 0.234}, "r2SCAN": {"vacuum_step_hafnia_less_silica_eV": -1.23, "slab_gap_eV": 4.201, "highest_filled_state_shares": {"Si": 0.01, "O": 0.95, "Hf": 0.02, "Ga": 0.02, "Y": 0.0}, "lowest_empty_state_shares": {"Si": 0.02, "O": 0.52, "Hf": 0.3, "Ga": 0.12, "Y": 0.03}, "threshold_shift_V": -0.683, "largest_force_left_eV_per_angstrom": 0.09, "dopants": {"Ga": {"effective_coordination_number": 3.87, "oxygen_bond_angstrom": 1.857, "share_of_its_oxygens_on_Si": 0.57, "share_of_its_oxygens_on_Hf": 0.43}, "Y": {"effective_coordination_number": 4.23, "oxygen_bond_angstrom": 2.207, "share_of_its_oxygens_on_Si": 0.67, "share_of_its_oxygens_on_Hf": 0.44}}, "Si_O_Si_bridges": 40, "oxygens_on_one_Si": 16, "O_O_bonds": 0}, "structure_from_the_learned_potentials": {"cell_angstrom": [10.5, 10.5, 29.0], "elements": "Si Si O O O O Si Si O Si Si Si O O Si O O O O O Si Si Si O Si Si O O Si Si O Si O O O O O Si Si O O O O O O O O O O O Si O Si O O O Si O O O Si O O O O O O O O Si Si O O O O O O O O Hf Hf O Hf Hf O O Hf O O Hf Hf O O O Hf O O O O O O O Hf O O Hf Hf Hf Hf O O Hf Hf O O O Hf Hf O O O O O O Hf O O Hf Hf O O O O Hf O O Hf O O O Hf O Hf O Ga O Ga O Ga O O Ga O Y O O O O Y O Ga Ga O O", "tags": "01010001011101111101010101100000111011110001101110110101101000011001101012222211222222211221121212121111111222211221222111212212121221111122111111111111111111111111", "positions_angstrom": [[0.085, 1.847, 6.379], [1.056, 8.159, 9.392], [5.733, 1.923, 9.042], [1.38, 4.979, 10.557], [9.48, 2.924, 5.748], [9.494, 8.159, 6.319], [8.336, 3.964, 6.375], [1.712, 9.363, 12.19], [6.788, 7.422, 6.089], [2.827, 4.349, 10.987], [5.867, 1.228, 10.538], [3.271, 1.566, 12.25], [6.843, 3.628, 5.8], [5.455, 7.656, 12.216], [3.798, 5.3, 14.916], [2.693, 3.086, 12.034], [8.802, 1.999, 16.266], [0.681, 9.355, 13.448], [8.656, 5.58, 6.27], [4.338, 1.143, 11.087], [0.212, 9.227, 6.67], [10.314, 4.688, 10.967], [4.4, 2.756, 8.646], [10.409, 4.615, 12.56], [8.275, 7.118, 6.751], [8.798, 6.959, 9.809], [0.892, 9.079, 10.766], [4.267, 8.167, 5.308], [3.259, 9.254, 6.058], [3.869, 7.798, 8.426], [1.657, 8.867, 5.947], [5.261, 3.991, 6.061], [8.422, 5.144, 14.132], [8.929, 5.547, 10.576], [2.848, 8.219, 12.192], [4.216, 2.88, 5.436], [4.08, 6.182, 16.29], [7.638, 1.649, 12.929], [8.443, 6.504, 15.029], [3.601, 3.61, 9.765], [1.594, 2.156, 5.83], [10.28, 0.24, 6.183], [2.362, 7.375, 8.854], [4.831, 7.986, 9.659], [7.118, 9.819, 16.418], [8.092, 7.309, 8.371], [8.568, 1.408, 9.419], [2.111, 0.426, 12.075], [6.682, 2.08, 11.664], [3.715, 9.208, 7.628], [9.538, 4.027, 13.797], [8.046, 8.095, 10.704], [5.203, 6.975, 5.987], [9.387, 7.638, 14.287], [8.313, 3.641, 7.955], [8.758, 2.759, 13.189], [0.131, 8.528, 14.796], [0.012, 2.103, 7.98], [10.384, 7.102, 9.54], [4.516, 6.73, 7.426], [3.172, 1.799, 6.107], [5.078, 5.465, 5.361], [3.427, 1.845, 7.718], [3.66, 5.646, 11.545], [9.993, 3.341, 10.172], [3.462, 0.288, 5.55], [4.916, 3.97, 7.673], [6.685, 1.564, 14.276], [6.549, 10.245, 10.47], [9.313, 2.744, 8.849], [3.988, 7.027, 12.376], [0.502, 9.185, 8.288], [0.105, 7.748, 18.04], [4.287, 4.259, 21.88], [1.811, 2.503, 23.637], [4.62, 6.008, 23.691], [9.869, 2.501, 23.692], [1.811, 6.006, 23.638], [2.216, 2.393, 16.482], [9.374, 6.036, 18.255], [3.177, 9.505, 22.164], [7.06, 9.507, 23.636], [5.765, 7.754, 23.266], [0.513, 4.25, 23.267], [4.287, 0.756, 21.88], [1.759, 7.756, 21.679], [0.512, 7.752, 23.266], [2.82, 7.742, 17.992], [8.117, 4.237, 18.181], [0.515, 0.751, 23.267], [8.428, 9.504, 22.164], [4.315, 9.047, 16.145], [5.651, 5.985, 19.837], [9.539, 0.753, 21.879], [3.936, 2.615, 17.921], [7.01, 7.752, 21.679], [1.417, 7.722, 15.31], [1.811, 9.504, 23.637], [0.374, 9.599, 19.647], [7.061, 6.007, 23.639], [6.938, 7.029, 15.274], [2.882, 9.394, 20.006], [6.659, 4.165, 19.532], [5.581, 2.237, 19.325], [3.171, 0.642, 18.156], [1.434, 7.744, 19.567], [1.477, 4.238, 19.557], [3.176, 6.008, 22.165], [5.762, 0.754, 23.267], [4.619, 9.504, 23.691], [7.057, 2.504, 23.636], [4.081, 9.372, 18.309], [9.446, 9.456, 18.126], [9.87, 6.002, 23.689], [1.76, 4.255, 21.681], [5.484, 7.678, 17.967], [8.426, 2.502, 22.165], [8.427, 6.002, 22.164], [4.617, 2.508, 23.692], [8.178, 9.429, 20.027], [2.892, 2.569, 19.876], [0.37, 5.935, 19.739], [9.537, 4.25, 21.88], [8.083, 2.522, 20.065], [3.177, 2.507, 22.164], [7.009, 0.754, 21.68], [0.325, 2.518, 19.754], [5.762, 4.256, 23.268], [9.288, 2.532, 18.307], [7.007, 4.256, 21.681], [8.151, 6.072, 20.005], [1.76, 0.757, 21.679], [9.538, 7.753, 21.877], [6.858, 7.727, 19.573], [8.139, 7.792, 18.041], [2.898, 6.036, 20.015], [6.841, 0.731, 19.686], [2.759, 4.429, 17.971], [4.288, 7.756, 21.878], [9.869, 9.502, 23.691], [1.545, 0.81, 19.5], [9.284, 6.05, 16.309], [4.208, 5.962, 18.393], [5.622, 9.63, 19.541], [7.17, 1.1, 16.126], [4.821, 4.116, 14.644], [6.132, 8.324, 16.212], [0.056, 3.438, 14.924], [3.043, 7.73, 15.973], [8.164, 0.748, 18.246], [3.885, 6.616, 13.938], [4.984, 2.321, 14.746], [0.217, 0.87, 17.85], [0.34, 1.275, 15.687], [8.438, 0.303, 12.589], [10.168, 9.637, 15.916], [5.244, 4.274, 18.018], [0.186, 4.177, 17.761], [8.9, 10.263, 10.634], [2.247, 4.952, 14.993], [6.147, 8.455, 10.773], [1.354, 4.036, 16.242], [5.367, 1.829, 16.508], [3.815, 1.407, 13.742]]}, "structure_after_r2SCAN": {"cell_angstrom": [10.5, 10.5, 29.0], "elements": "Si Si O O O O Si Si O Si Si Si O O Si O O O O O Si Si Si O Si Si O O Si Si O Si O O O O O Si Si O O O O O O O O O O O Si O Si O O O Si O O O Si O O O O O O O O Si Si O O O O O O O O Hf Hf O Hf Hf O O Hf O O Hf Hf O O O Hf O O O O O O O Hf O O Hf Hf Hf Hf O O Hf Hf O O O Hf Hf O O O O O O Hf O O Hf Hf O O O O Hf O O Hf O O O Hf O Hf O Ga O Ga O Ga O O Ga O Y O O O O Y O Ga Ga O O", "tags": "01010001011101111101010101100000111011110001101110110101101000011001101012222211222222211221121212121111111222211221222111212212121221111122111111111111111111111111", "positions_angstrom": [[0.085, 1.847, 6.379], [1.065, 8.166, 9.394], [5.733, 1.923, 9.042], [1.39, 4.982, 10.559], [9.48, 2.924, 5.748], [9.494, 8.159, 6.319], [8.336, 3.964, 6.375], [1.74, 9.356, 12.206], [6.788, 7.422, 6.089], [2.836, 4.351, 10.986], [5.87, 1.223, 10.53], [3.284, 1.567, 12.245], [6.843, 3.628, 5.8], [5.465, 7.645, 12.224], [3.858, 5.222, 14.903], [2.707, 3.088, 12.034], [8.852, 1.887, 16.268], [0.706, 9.329, 13.462], [8.656, 5.58, 6.27], [4.339, 1.147, 11.076], [0.212, 9.227, 6.67], [10.326, 4.684, 10.966], [4.4, 2.756, 8.646], [10.437, 4.57, 12.556], [8.275, 7.118, 6.751], [8.796, 6.959, 9.814], [0.951, 9.073, 10.771], [4.267, 8.167, 5.308], [3.259, 9.254, 6.058], [3.869, 7.798, 8.426], [1.657, 8.867, 5.947], [5.261, 3.991, 6.061], [8.466, 5.051, 14.15], [8.946, 5.55, 10.582], [2.879, 8.219, 12.244], [4.216, 2.88, 5.436], [4.148, 6.081, 16.289], [7.664, 1.605, 12.912], [8.507, 6.42, 15.026], [3.614, 3.612, 9.768], [1.594, 2.156, 5.83], [10.28, 0.24, 6.183], [2.362, 7.375, 8.854], [4.813, 7.994, 9.672], [7.147, 9.734, 16.425], [8.092, 7.309, 8.371], [8.565, 1.418, 9.428], [2.124, 0.422, 12.099], [6.688, 2.057, 11.67], [3.715, 9.208, 7.628], [9.586, 3.947, 13.791], [8.03, 8.082, 10.709], [5.203, 6.975, 5.987], [9.456, 7.541, 14.27], [8.313, 3.641, 7.955], [8.805, 2.69, 13.165], [0.184, 8.451, 14.787], [0.012, 2.103, 7.98], [10.38, 7.128, 9.558], [4.516, 6.73, 7.426], [3.172, 1.799, 6.107], [5.078, 5.465, 5.361], [3.427, 1.845, 7.718], [3.671, 5.653, 11.525], [10.005, 3.352, 10.154], [3.462, 0.288, 5.55], [4.916, 3.97, 7.673], [6.736, 1.5, 14.273], [6.542, 10.236, 10.444], [9.313, 2.744, 8.849], [4.002, 7.011, 12.389], [0.502, 9.185, 8.288], [0.139, 7.639, 18.058], [4.28, 4.133, 21.883], [1.804, 2.378, 23.641], [4.613, 5.883, 23.695], [9.863, 2.376, 23.696], [1.804, 5.88, 23.642], [2.26, 2.273, 16.469], [9.401, 5.919, 18.255], [3.17, 9.38, 22.168], [7.053, 9.381, 23.64], [5.758, 7.629, 23.27], [0.506, 4.125, 23.271], [4.28, 0.631, 21.884], [1.752, 7.63, 21.682], [0.505, 7.626, 23.27], [2.846, 7.616, 17.983], [8.15, 4.121, 18.182], [0.509, 0.626, 23.271], [8.421, 9.379, 22.168], [4.356, 8.942, 16.16], [5.674, 5.869, 19.842], [9.533, 0.627, 21.883], [3.968, 2.496, 17.903], [7.003, 7.626, 21.683], [1.479, 7.652, 15.284], [1.804, 9.378, 23.641], [0.401, 9.49, 19.655], [7.054, 5.881, 23.642], [7.009, 6.957, 15.281], [2.907, 9.26, 20.002], [6.689, 4.049, 19.529], [5.614, 2.108, 19.311], [3.215, 0.527, 18.166], [1.464, 7.622, 19.566], [1.509, 4.115, 19.553], [3.169, 5.882, 22.168], [5.755, 0.629, 23.27], [4.612, 9.379, 23.695], [7.05, 2.378, 23.64], [4.106, 9.258, 18.307], [9.485, 9.347, 18.136], [9.863, 5.877, 23.693], [1.753, 4.129, 21.685], [5.52, 7.56, 17.973], [8.42, 2.376, 22.169], [8.42, 5.877, 22.168], [4.61, 2.382, 23.696], [8.196, 9.31, 20.034], [2.916, 2.456, 19.869], [0.39, 5.802, 19.73], [9.53, 4.125, 21.884], [8.105, 2.401, 20.066], [3.17, 2.381, 22.168], [7.002, 0.628, 21.684], [0.349, 2.396, 19.761], [5.755, 4.13, 23.272], [9.324, 2.416, 18.307], [7.0, 4.13, 21.685], [8.168, 5.947, 20.006], [1.753, 0.631, 21.683], [9.531, 7.628, 21.881], [6.886, 7.609, 19.574], [8.173, 7.68, 18.048], [2.92, 5.913, 20.015], [6.871, 0.615, 19.687], [2.793, 4.317, 17.959], [4.281, 7.631, 21.882], [9.863, 9.376, 23.695], [1.573, 0.694, 19.493], [9.351, 5.971, 16.309], [4.241, 5.842, 18.396], [5.652, 9.518, 19.526], [7.215, 1.005, 16.116], [4.9, 4.062, 14.606], [6.181, 8.23, 16.227], [0.107, 3.343, 14.908], [3.096, 7.616, 15.966], [8.214, 0.63, 18.258], [3.911, 6.549, 13.941], [5.046, 2.269, 14.732], [0.27, 0.759, 17.844], [0.384, 1.174, 15.683], [8.436, 0.248, 12.556], [10.21, 9.529, 15.93], [5.276, 4.157, 18.034], [0.231, 4.041, 17.747], [8.891, 10.243, 10.603], [2.313, 4.849, 15.003], [6.141, 8.451, 10.78], [1.41, 3.925, 16.233], [5.407, 1.754, 16.493], [3.856, 1.393, 13.724]]}, "run_times": ["melt and quench of 2 cells with the learned potential PET-MAD, 64 runs (164 atoms): 2,656 to 9,174 s each on 4 vCPUs (AMD EPYC, Intel Xeon).", "r²SCAN relaxation, 128 runs (164 atoms): 116 to 869 s each on 16 vCPUs (AMD EPYC, Intel Xeon).", "HSE06 single point, 4 runs (164 atoms): 796 to 1,583 s each on 16 vCPUs (Intel Xeon)."]}